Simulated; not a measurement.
{"formula": "La2NiGaO6", "space_group": "P2_1/c", "property": "band gap", "method": {"name": "HSE06, without phonons or spin–orbit coupling", "program": "dft", "known_error": "In our tests on 44 magnetic insulators of 3d metals, HSE06 missed the measured gap, mostly an edge of absorption, by 0.7 eV on average, and was usually too wide."}, "notes": ["The least direct gap is taken within one spin.", "HSE06's band edges were sought on its k-mesh, at points where the ground state's bands lie at or near their edges, and where its own levels pointed to a narrower gap. So a place that symmetry doesn't fix is usually taken from those bands, and is only rough.", "HSE06 can hold up moments and open a false gap in a compound that is really a metal, as many with one d electron or a mixed valence are.", "Coordinates of k are in the reciprocal axes of the conventional cell.", "The remaining notes are on the crystal's structure and ground state.", "r²SCAN+U can choose the wrong magnetic order, or give one to a crystal that really has none."], "values": {"band_gap_eV": 1.55, "gap_type": "indirect", "valence_top_at": "Γ", "conduction_bottom_at": "zone-boundary point k = (0.5, 0.5, 0)", "least_direct_gap_eV": 2.13, "least_direct_gap_at": "near k = (0.4, 0.44, −0.08)", "sizes_of_the_largest_moments_within_atomic_spheres_μB": {"Ni": 0.93}}, "structure": {"cell": {"a": 5.463, "b": 5.41, "c": 9.51, "beta": 123.74}, "sites": [["La", "4e", 0.2416, 0.0173, 0.7476], ["Ni", "2a", 0, 0, 0], ["Ga", "2d", 0.5, 0, 0.5], ["O", "4e", 0.1869, 0.2346, 0.4629], ["O", "4e", 0.225, 0.7259, 0.4619], ["O", "4e", 0.3274, 0.0046, 0.2606]], "relaxed_in": "r²SCAN+U (U = 2.4 eV on Ni)", "starting_structure": "a calculated one from the Alexandria database"}, "ground_state": {"method": "r²SCAN+U", "program": "dft", "energy_above_hull_meV_per_atom": 27, "band_gap_eV": 0.3, "magnetic_order": "ferromagnetic"}, "notes_on_the_results": {"notes": ["Both edges belong to the majority spin.", "The remaining notes are on the crystal's structure and ground state.", "The gap depends on the magnetic order: on the k-points of the final runs in r²SCAN+U, an order with opposed spins at +10.4 meV per Ni has a gap about 0.4 eV wider than the given order's."]}, "run_times": {"this_property": ["HSE06 single point with band energies, 4 runs (20 atoms, 32 k-points, spin-polarised): from 62 s (bands at 4 k-points) to 92 s (bands at 15 k-points) on 16 vCPUs (AMD EPYC), summing to 5.0 min."]}}